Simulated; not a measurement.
{"material": "amorphous SiO₂/largely crystalline HfO₂ with an oxide layer of 75% Sn and 25% Y", "family": "dipole layers between amorphous silica and largely crystalline hafnia", "design": {"dopant": "Sn", "codopant": "Y", "share": 25}, "added_cations_1e14_per_cm2": {"Sn": 5.44, "Y": 1.81}, "method": "Learned potentials made this structure. NEP89 quenched the two films, and PET-MAD relaxed them, and then, with every mass set to 25 u, melted the middle of the stack at 5000 K, held it at 3200 K for 4.5 ps, cooled it to 1400 K in 9 ps and then to 100 K, and relaxed it. r²SCAN at 500 eV (PAW, Γ point, dipole correction) then relaxed it for up to 12 steps, towards 0.12 eV/Å. Atoms tagged 0 stayed where the potentials put them, and those tagged 2 moved as one body. The undoped stacks' and crystalline oxides' values were calculated beforehand in the DFT code, with the same PAW files. A threshold shift is the vacuum step of a blank, which is the same stack with a layer of HfO₂, less this stack's.", "check_against_measurements": "This method missed its check: for six elements, differences between mean shifts were 0.32 V off, where 0.25 was allowed and predicting no change gives 0.44. That supports a large change's direction, and not its size. The other quantities are unchecked. No measured shift was compared for Sn. Measured with Y alone, in other stacks: −0.14 V for 0.1 nm of its oxide, and −0.22 V for 0.7 nm (Zheng et al., IEEE Transactions on Electron Devices, 2022).", "limits": "There is no silicon channel, gate metal or fixed charge, and the layer was put at the interface by hand. The potentials have no explicit long-range electrostatics. PET-MAD's energies favour large dipoles more than r²SCAN's do, so it probably exaggerates differences between layers. The slab's free faces can set its gap. The melt's height is fixed by an assumed volume for each oxide, which the added thickness mostly repeats.", "note": "This is one small glass. Its step scatters from glass to glass by 0.6 to 1.2 V, depending on the layer, so only the mean of many is a prediction. A state's shares are as the DFT code divides it among the atoms, and another division would give other shares.", "zero_of_the_shifts": "The blank only adds HfO₂ to HfO₂, which should shift nothing, yet its vacuum step lies 0.26 ± 0.05 V from that of the stack with no layer, for an unknown cause. So the zero of these shifts is unsure by about that much, and those from the blank were mostly more negative than the measured ones. This layer's mean shift is negative from the blank and positive from the stack with no layer, so the calculation doesn't show which way it moves a threshold.", "threshold_shift_of_all_cells_V": {"mean": -0.056, "standard_error": 0.067, "cells": 123, "mean_from_the_stack_with_no_layer": 0.187}, "r2SCAN": {"vacuum_step_hafnia_less_silica_eV": -1.567, "slab_gap_eV": 2.369, "highest_filled_state_shares": {"O": 0.96, "Si": 0.0, "Hf": 0.01, "Sn": 0.02, "Y": 0.01}, "lowest_empty_state_shares": {"O": 0.58, "Si": 0.04, "Hf": 0.02, "Sn": 0.35, "Y": 0.0}, "threshold_shift_V": 0.477, "largest_force_left_eV_per_angstrom": 0.095, "dopants": {"Sn": {"effective_coordination_number": 4.99, "oxygen_bond_angstrom": 2.035, "share_of_its_oxygens_on_Si": 0.29, "share_of_its_oxygens_on_Hf": 0.58}, "Y": {"effective_coordination_number": 5.91, "oxygen_bond_angstrom": 2.287, "share_of_its_oxygens_on_Si": 0.67, "share_of_its_oxygens_on_Hf": 0.42}}, "Si_O_Si_bridges": 42, "oxygens_on_one_Si": 12, "O_O_bonds": 0}, "structure_from_the_learned_potentials": {"cell_angstrom": [10.5, 10.5, 29.0], "elements": "O O O Si O O Si Si O O O O O O Si O O Si Si O O O Si O O Si Si Si Si O O O Si Si O O O O O O O O O Si O Si O O O O O O Si Si Si O Si O Si O Si O O Si O Si Si O O O O O O O Hf Hf O O O Hf O O O Hf O Hf Hf O O O O Hf O Hf O O Hf O Hf O Hf O O Hf O Hf O O O O O O Hf O O O O Hf Hf Hf O O O O O Hf O Hf O O O Hf Hf Hf O O Hf O Hf O O O O O Sn O Sn Sn Sn O O Sn O O O O O O Y O O Sn Y O O O O", "tags": "01010100010011000111100111110000001010000111001100110011100000001111001121211112211112222111111121111222212212222111221122211112121121122122112111111111111111111111111", "positions_angstrom": [[1.491, 1.993, 8.733], [2.758, 3.518, 10.428], [9.067, 2.102, 5.227], [4.869, 9.038, 11.715], [9.126, 8.83, 7.385], [0.962, 8.143, 11.848], [10.117, 4.784, 8.109], [3.852, 3.66, 6.396], [1.049, 8.034, 7.451], [4.814, 8.76, 10.122], [8.272, 7.332, 5.384], [5.706, 0.946, 7.954], [7.422, 2.086, 9.781], [0.379, 10.09, 9.055], [5.2, 6.271, 7.011], [8.322, 10.027, 5.189], [3.523, 3.583, 7.956], [1.252, 0.779, 9.804], [2.207, 4.494, 13.083], [10.187, 1.16, 13.647], [4.378, 7.263, 16.12], [2.605, 4.09, 5.484], [10.39, 8.672, 8.387], [2.67, 0.35, 10.405], [9.422, 6.387, 11.834], [7.436, 2.337, 11.39], [7.639, 9.717, 11.257], [0.728, 1.911, 12.612], [1.323, 4.971, 5.858], [8.034, 4.657, 5.581], [4.728, 7.453, 6.005], [4.507, 6.543, 8.458], [7.152, 0.854, 8.705], [3.943, 8.838, 6.3], [2.664, 7.335, 10.068], [4.949, 4.838, 6.306], [0.376, 4.291, 9.488], [9.481, 3.463, 7.405], [6.614, 1.457, 5.508], [8.233, 0.871, 7.486], [0.058, 4.29, 5.119], [7.343, 10.054, 9.697], [7.413, 3.707, 15.46], [3.862, 7.888, 9.123], [1.112, 4.947, 7.486], [1.286, 8.006, 5.839], [0.382, 1.389, 11.11], [0.823, 3.609, 12.735], [4.82, 10.1, 5.874], [6.773, 6.34, 7.272], [8.548, 3.288, 12.058], [10.049, 7.667, 9.617], [9.26, 3.594, 5.788], [5.319, 1.043, 6.364], [2.033, 3.511, 9.016], [2.156, 5.947, 12.38], [9.759, 0.129, 14.845], [9.29, 6.03, 7.469], [9.034, 8.709, 5.76], [0.013, 8.662, 5.111], [8.076, 6.075, 6.388], [2.578, 8.879, 5.45], [1.52, 6.485, 5.361], [8.101, 0.973, 5.863], [4.818, 0.046, 12.392], [2.38, 7.374, 11.672], [9.999, 7.761, 11.244], [3.686, 8.124, 12.372], [3.565, 8.89, 7.88], [4.25, 2.17, 5.968], [5.945, 2.711, 11.908], [7.557, 0.723, 12.073], [6.741, 5.345, 23.183], [8.73, 3.178, 18.259], [4.029, 5.582, 23.283], [4.515, 9.37, 19.616], [9.255, 5.798, 14.827], [6.594, 1.526, 17.148], [2.776, 3.754, 20.091], [4.145, 1.679, 23.322], [8.053, 0.23, 23.325], [9.94, 9.016, 14.665], [5.415, 2.219, 14.535], [9.254, 8.985, 19.498], [4.836, 5.31, 17.769], [6.81, 7.272, 22.496], [1.246, 3.538, 21.714], [5.107, 7.295, 23.716], [10.326, 3.462, 23.302], [7.725, 8.103, 16.468], [7.726, 7.407, 19.052], [5.807, 3.568, 16.777], [8.064, 0.311, 14.962], [1.316, 10.426, 17.861], [8.095, 1.348, 20.937], [10.248, 7.192, 19.871], [9.403, 9.052, 23.118], [2.29, 6.742, 20.227], [3.78, 5.59, 19.556], [10.369, 8.649, 17.646], [3.352, 2.418, 18.672], [7.869, 8.03, 23.889], [8.156, 6.155, 21.352], [9.019, 5.082, 22.876], [5.536, 1.929, 21.889], [7.356, 1.958, 19.069], [2.559, 2.088, 22.241], [4.739, 5.369, 21.468], [0.072, 0.531, 16.184], [2.174, 4.994, 22.72], [2.823, 10.471, 23.482], [8.328, 8.986, 21.408], [6.231, 3.85, 21.735], [6.738, 5.384, 12.914], [3.183, 9.468, 21.175], [3.308, 0.455, 19.001], [10.102, 6.742, 23.362], [4.018, 8.909, 22.952], [6.218, 6.993, 17.669], [9.843, 7.481, 15.908], [4.476, 3.629, 23.797], [5.337, 10.49, 23.443], [7.864, 3.269, 22.781], [7.326, 4.027, 20.159], [10.358, 4.987, 21.2], [8.635, 5.603, 19.404], [0.054, 3.373, 15.733], [9.23, 1.774, 22.659], [4.97, 4.823, 15.305], [0.051, 0.324, 23.27], [4.928, 7.306, 19.309], [3.207, 5.556, 16.201], [6.673, 0.089, 21.817], [1.192, 7.099, 18.352], [2.352, 5.455, 18.034], [2.722, 7.322, 23.178], [1.532, 0.192, 21.749], [3.642, 3.158, 16.79], [1.138, 6.8, 21.971], [5.643, 8.743, 21.549], [0.505, 10.09, 19.761], [0.263, 1.83, 21.232], [0.68, 8.768, 22.085], [5.963, 0.202, 19.889], [9.039, 4.213, 16.522], [2.246, 4.609, 14.709], [5.542, 3.999, 13.589], [7.14, 10.088, 16.747], [6.236, 0.593, 13.829], [1.542, 1.919, 17.893], [2.628, 8.663, 18.085], [3.929, 9.144, 16.341], [5.486, 9.189, 17.69], [2.197, 1.577, 13.21], [1.346, 6.967, 16.197], [7.314, 5.261, 17.618], [2.656, 0.06, 16.146], [6.5, 8.804, 11.995], [3.683, 1.918, 11.522], [5.599, 9.862, 15.242], [8.251, 10.421, 18.425], [8.663, 5.069, 13.055], [1.766, 2.258, 15.621], [9.863, 5.868, 17.649], [3.701, 3.878, 12.774], [9.043, 9.05, 11.566], [5.408, 2.888, 18.844]]}, "structure_after_r2SCAN": {"cell_angstrom": [10.5, 10.5, 29.0], "elements": "O O O Si O O Si Si O O O O O O Si O O Si Si O O O Si O O Si Si Si Si O O O Si Si O O O O O O O O O Si O Si O O O O O O Si Si Si O Si O Si O Si O O Si O Si Si O O O O O O O Hf Hf O O O Hf O O O Hf O Hf Hf O O O O Hf O Hf O O Hf O Hf O Hf O O Hf O Hf O O O O O O Hf O O O O Hf Hf Hf O O O O O Hf O Hf O O O Hf Hf Hf O O Hf O Hf O O O O O Sn O Sn Sn Sn O O Sn O O O O O O Y O O Sn Y O O O O", "tags": "01010100010011000111100111110000001010000111001100110011100000001111001121211112211112222111111121111222212212222111221122211112121121122122112111111111111111111111111", "positions_angstrom": [[1.491, 1.993, 8.733], [2.726, 3.554, 10.402], [9.067, 2.102, 5.227], [4.844, 9.028, 11.679], [9.126, 8.83, 7.385], [0.936, 8.2, 11.831], [10.117, 4.784, 8.109], [3.852, 3.66, 6.396], [1.049, 8.034, 7.451], [4.813, 8.732, 10.098], [8.272, 7.332, 5.384], [5.706, 0.946, 7.954], [7.379, 2.11, 9.734], [0.356, 10.097, 9.002], [5.2, 6.271, 7.011], [8.322, 10.027, 5.189], [3.523, 3.583, 7.956], [1.207, 0.768, 9.759], [2.101, 4.478, 12.889], [10.006, 1.2, 13.468], [4.12, 7.313, 15.815], [2.605, 4.09, 5.484], [10.39, 8.672, 8.387], [2.603, 0.339, 10.399], [9.411, 6.425, 11.805], [7.388, 2.317, 11.336], [7.596, 9.718, 11.239], [0.58, 1.936, 12.456], [1.323, 4.971, 5.858], [8.034, 4.657, 5.581], [4.728, 7.453, 6.005], [4.507, 6.543, 8.458], [7.152, 0.854, 8.705], [3.943, 8.838, 6.3], [2.62, 7.372, 10.025], [4.949, 4.838, 6.306], [0.362, 4.298, 9.482], [9.481, 3.463, 7.405], [6.614, 1.457, 5.508], [8.233, 0.871, 7.486], [0.058, 4.29, 5.119], [7.32, 10.048, 9.675], [7.093, 3.708, 15.021], [3.85, 7.882, 9.106], [1.112, 4.947, 7.486], [1.286, 8.006, 5.839], [0.252, 1.369, 10.98], [0.722, 3.614, 12.508], [4.82, 10.1, 5.874], [6.773, 6.34, 7.272], [8.5, 3.298, 11.94], [10.049, 7.672, 9.608], [9.26, 3.594, 5.788], [5.319, 1.043, 6.364], [2.017, 3.52, 8.987], [2.088, 5.969, 12.273], [9.528, 0.165, 14.63], [9.29, 6.03, 7.469], [9.034, 8.709, 5.76], [0.013, 8.662, 5.111], [8.076, 6.075, 6.388], [2.578, 8.879, 5.45], [1.52, 6.485, 5.361], [8.101, 0.973, 5.863], [4.756, 0.065, 12.254], [2.337, 7.412, 11.624], [9.979, 7.802, 11.225], [3.649, 8.132, 12.342], [3.565, 8.89, 7.88], [4.25, 2.17, 5.968], [5.902, 2.648, 11.908], [7.499, 0.73, 12.01], [6.41, 5.319, 22.858], [8.442, 3.21, 17.953], [3.697, 5.556, 22.958], [4.198, 9.328, 19.317], [8.954, 5.834, 14.653], [6.34, 1.524, 16.847], [2.468, 3.75, 19.792], [3.814, 1.654, 22.998], [7.721, 0.205, 23.0], [9.698, 9.059, 14.411], [5.074, 2.259, 14.41], [8.951, 8.943, 19.21], [4.55, 5.295, 17.497], [6.479, 7.247, 22.172], [0.915, 3.512, 21.389], [4.776, 7.269, 23.391], [9.995, 3.437, 22.978], [7.46, 8.106, 16.181], [7.449, 7.356, 18.732], [5.45, 3.493, 16.476], [7.849, 0.358, 14.769], [1.049, 10.432, 17.609], [7.777, 1.326, 20.618], [9.963, 7.174, 19.615], [9.072, 9.027, 22.793], [1.99, 6.734, 19.919], [3.479, 5.582, 19.252], [10.083, 8.635, 17.384], [3.063, 2.398, 18.413], [7.538, 8.005, 23.565], [7.824, 6.129, 21.027], [8.688, 5.056, 22.552], [5.205, 1.903, 21.565], [7.085, 1.963, 18.767], [2.228, 2.063, 21.916], [4.408, 5.343, 21.143], [-0.189, 0.536, 15.986], [1.843, 4.969, 22.395], [2.492, 10.446, 23.157], [7.997, 8.96, 21.083], [5.899, 3.825, 21.41], [6.6, 5.416, 12.598], [2.849, 9.425, 20.859], [2.98, 0.45, 18.754], [9.771, 6.716, 23.038], [3.687, 8.883, 22.628], [5.941, 6.969, 17.359], [9.583, 7.527, 15.646], [4.145, 3.604, 23.472], [5.005, 10.464, 23.118], [7.532, 3.243, 22.456], [7.014, 4.0, 19.847], [10.0, 4.932, 20.837], [8.375, 5.546, 19.115], [-0.345, 3.368, 15.366], [8.899, 1.748, 22.335], [4.733, 4.907, 15.088], [-0.28, 0.299, 22.945], [4.644, 7.28, 19.003], [2.951, 5.623, 15.921], [6.341, 0.063, 21.492], [0.9, 7.076, 18.071], [2.065, 5.455, 17.725], [2.391, 7.297, 22.854], [1.201, 0.167, 21.424], [3.371, 3.121, 16.53], [0.807, 6.774, 21.646], [5.312, 8.718, 21.225], [0.199, 10.074, 19.475], [-0.073, 1.812, 20.905], [0.349, 8.743, 21.761], [5.637, 0.179, 19.572], [8.694, 4.258, 16.204], [1.998, 4.571, 14.518], [5.486, 4.062, 13.471], [6.869, 10.064, 16.498], [6.06, 0.725, 13.706], [1.253, 1.942, 17.639], [2.365, 8.662, 17.799], [3.668, 9.186, 16.044], [5.206, 9.176, 17.412], [2.027, 1.586, 13.102], [1.083, 7.008, 15.906], [7.033, 5.234, 17.225], [2.407, 0.113, 15.909], [6.463, 8.812, 11.989], [3.592, 1.922, 11.508], [5.368, 9.882, 14.989], [7.972, 10.414, 18.154], [8.504, 5.083, 12.867], [1.453, 2.316, 15.4], [9.606, 5.867, 17.391], [3.618, 3.903, 12.68], [9.011, 9.077, 11.532], [5.122, 2.865, 18.543]]}, "run_times": ["melt and quench of 2 cells with the learned potential PET-MAD, 64 runs (167 atoms): 2,192 to 5,399 s each on 4 vCPUs (AMD EPYC, Intel Xeon).", "r²SCAN relaxation, 127 runs (167 atoms): 117 to 1,279 s each on 16 vCPUs (AMD EPYC, Intel Xeon).", "HSE06 single point, 4 runs (167 atoms): 496 to 995 s each on 16 vCPUs (AMD EPYC, Intel Xeon)."]}